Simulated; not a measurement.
{"formula": "CaV2O6", "space_group": "C2/m", "property": "Seebeck coefficient against doping and temperature", "of": {"carriers": "electrons"}, "method": {"name": "Boltzmann equation at a constant relaxation time, on r²SCAN's bands with spin–orbit coupling", "program": "The DFT code and BoltzTraP2 26.3.1", "known_error": "In our only tests with gaps over 1 eV in r²SCAN, on three oxides and TiCoSb, whose gaps reach 2.2 eV, it fell short of all 14 measured coefficients, typically by a third."}, "notes": ["BoltzTraP2 interpolated the bands from 145 k-points that symmetry leaves distinct, and misses further points near the edges by about 1 meV.", "Each mass is that of one parabolic band with as many electrons and the same conductivity or Seebeck coefficient.", "While one sign of carrier conducts, the coefficient depends on how the relaxation time changes with energy, and not on its length. The second set of values has scattering in proportion to the density of states, which in doped crystals missed measurements by more, nearly always falling short, and sometimes had the wrong sign.", "Doping only moves the Fermi level in the static crystal's bands, which is crude at 10²¹ per cm³. Phonon drag and polarons are left out, and whether the crystal can be so doped or so heated isn't calculated.", "The remaining notes are on the crystal's structure and ground state.", "A crystal with this formula and space group has been made, but this one began from another, predicted structure, and needn't have the same arrangement of atoms.", "In our tests on thirteen oxides of pentavalent V, the gap in r²SCAN was from 13% narrower than the measured one to 30% wider, and more often wider."], "caution": "Some of these results are doubtful; see the notes after them.", "structure": {"cell": {"a": 10.111, "b": 3.636, "c": 7.131, "beta": 103.51}, "sites": [["Ca", "2a", 0, 0, 0], ["V", "4i", 0.2362, 0, 0.6712], ["O", "4i", 0.0901, 0, 0.7282], ["O", "4i", 0.246, 0, 0.3964], ["O", "4i", 0.36, 0, 0.874]], "relaxed_in": "r²SCAN", "starting_structure": "a calculated one from the Alexandria database"}, "values": {"net_doping_per_cm3": [1e+18, 1e+19, 1e+20, 1e+21], "seebeck_coefficient_microvolt_per_K": {"300 K": [-830, -632, -434, -240], "600 K": [-884, -686, -487, -288], "900 K": [-897, -699, -500, -300]}, "seebeck_coefficient_with_scattering_by_density_of_states_microvolt_per_K": {"300 K": [-808, -610, -413, -223], "600 K": [-884, -686, -488, -291], "900 K": [-910, -712, -514, -315]}, "seebeck_coefficient_by_axis_microvolt_per_K": {"best conducting": {"300 K": [-848, -650, -451, -254], "600 K": [-889, -691, -492, -292], "900 K": [-898, -700, -501, -301]}, "second": {"300 K": [-794, -596, -398, -210], "600 K": [-880, -682, -484, -288], "900 K": [-903, -705, -506, -307]}, "third": {"300 K": [-764, -565, -367, -168], "600 K": [-811, -613, -414, -214], "900 K": [-837, -639, -440, -241]}}, "conductivity_over_relaxation_time_1e18_per_ohm_m_s": {"300 K": [0.0031, 0.031, 0.31, 3.1], "600 K": [0.0029, 0.029, 0.29, 2.8], "900 K": [0.0026, 0.026, 0.26, 2.5]}, "conductivity_over_relaxation_time_by_axis_1e18_per_ohm_m_s": {"best conducting": {"300 K": [0.0068, 0.068, 0.68, 6.8], "600 K": [0.0067, 0.067, 0.67, 6.7], "900 K": [0.0061, 0.061, 0.61, 6.0]}, "second": {"300 K": [0.0019, 0.019, 0.19, 1.7], "600 K": [0.0015, 0.015, 0.15, 1.5], "900 K": [0.0013, 0.013, 0.13, 1.3]}, "third": {"300 K": [0.00075, 0.0074, 0.073, 0.63], "600 K": [0.00038, 0.0038, 0.037, 0.34], "900 K": [0.00025, 0.0025, 0.024, 0.23]}}, "fermi_level_above_the_conduction_band_bottom_eV": {"300 K": [-0.19, -0.13, -0.07, -0.01], "600 K": [-0.43, -0.31, -0.19, -0.07], "900 K": [-0.68, -0.5, -0.32, -0.14]}, "conductivity_mass_in_electron_masses": {"300 K": [9.0, 9.0, 9.0, 9.2], "600 K": [9.8, 9.8, 9.8, 9.9], "900 K": [11, 11, 11, 11]}, "seebeck_mass_in_electron_masses": {"300 K": [14, 14, 14, 13], "600 K": [10, 10, 10, 10], "900 K": [7.6, 7.6, 7.6, 7.3]}, "highest_power_factor_over_relaxation_time_1e10_W_per_m_K2_s": {"300 K": 18, "600 K": 24, "900 K": 23}, "doping_at_that_power_factor_per_cm3": {"300 K": 1e+21, "600 K": 1e+21, "900 K": 1e+21}, "seebeck_coefficient_at_that_power_factor_microvolt_per_K": {"300 K": -240, "600 K": -288, "900 K": -300}, "gap_of_these_bands_eV": 3.2}, "ground_state": {"method": "r²SCAN", "program": "dft", "energy_above_hull_meV_per_atom": 0, "magnetic_order": "none"}, "notes_on_the_results": {"notes": ["The electrons are so heavy that they may hop rather than move in bands, which the calculation assumes.", "The bands have a gap of 3.20 eV, against a gap of 3.20 eV without spin–orbit coupling.", "Within 0.3 eV of their bottom, the conduction bands have minima at the zone-boundary point k = (0.5, 0.5, 0) (one valley), at the zone-boundary point k = (1, 0, 0) (one valley, 0.03 eV higher) and at a point near k = (0, 0.56, 0) (2 valleys, 0.07 eV higher). Here k is in the reciprocal axes of the conventional cell. Valleys with a barrier of under 15 meV between them count as one.", "The values without an axis are for grains of all orientations side by side. In so low a symmetry the axes are the conductivity's principal ones, which are found anew at each doping and temperature. It can conduct under 5% as well along the third as it does at best, so the coefficient there is of little use.", "The highest power factor is sought among the dopings of 10¹⁷ to 10²¹ per cm³ that give the coefficient the carriers' own sign, and leave the Fermi level within 0.5 eV of the gap. At 300, 600 and 900 K it is still rising at one of those limits."]}, "run_times": {"this_property": ["r²SCAN+SOC single point with band energies, 2 runs (9 atoms, 100 k-points): 13 s (bands at 88 k-points) and 14 s (bands at 97 k-points) on 16 vCPUs (AMD EPYC).", "BoltzTraP2, band interpolation and Boltzmann transport (9 atoms, 10 bands, 145 irreducible k-points): 8 s on 4 vCPUs (AMD EPYC).", "BoltzTraP2, band interpolation and search for valleys (9 atoms, 10 bands, 145 irreducible k-points): 3 s on 4 vCPUs (AMD EPYC).", "Together these used 7.9 vCPU-minutes."]}}